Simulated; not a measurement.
{"formula": "Sn", "space_group": "Fm-3m", "property": "relaxed structure and formation energy", "method": {"name": "r²SCAN", "program": "dft", "known_error": "On elements in our tests, it missed measured volumes by 1.5% on average."}, "notes": ["The values with spin–orbit coupling rest on a further run, with no atom moved. All the others leave it out.", "The hull is built from a list of measured and predicted phases of these elements, in the same method. Most of those were relaxed by a learned potential and then loosely by DFT, which in a few left the potential's cell as it was.", "The states at the Fermi level are averaged over about 0.1 eV.", "The formation energy is relative to grey Sn.", "r²SCAN puts grey tin, the reference for Sn, about 0.1 eV per atom too far below white tin, the metal (against the real difference in Mehl et al., arXiv:2010.07168). So a metal's formation energy can be about 0.1 eV too high for each Sn atom, as our fit to measured intermetallics also finds, with a wide scatter. That changes its energy above the hull only where elemental Sn is a competing phase."], "caution": "Some of these results are doubtful; see the notes after them.", "structure": {"cell": {"a": 4.781}, "sites": [["Sn", "4a", 0, 0, 0]], "relaxed_in": "r²SCAN", "before_relaxation": {"source": "a calculated one from the Materials Project", "space_group": "Immm", "cell": {"a": 3.453, "b": 3.551, "c": 4.677}, "sites": [["Sn", "2a", 0, 0, 0]]}}, "values": {"formation_energy_eV_per_atom": 0.246, "energy_above_hull_meV_per_atom": 246, "cohesive_energy_eV_per_atom": 3.01, "band_gap_eV": 0.0, "states_at_fermi_level_per_eV_per_atom": 0.51, "unenhanced_sommerfeld_coefficient_mJ_per_K2_per_mol_of_atoms": 1.2, "density_g_per_cm3": 7.21, "volume_Å3_per_atom": 27.32, "magnetic_order": "none", "formation_energy_with_spin_orbit_eV_per_atom": 0.252, "band_gap_with_spin_orbit_eV": 0.0, "states_at_fermi_level_with_spin_orbit_per_eV_per_atom": 0.51, "dimensions_of_bonding": 3, "is_polar": false, "nearest_neighbours_Å": {"Sn–Sn": 3.38}, "neighbours": {"Sn": "12 Sn at 3.38 Å [cuboctahedron]"}, "lower_form_from_a_second_start": {"space_group": "I4/mmm", "cell": {"a": 4.056, "c": 3.309}, "sites": [["Sn", "2a", 0, 0, 0]]}}, "measured": ["Measured on Sn (I41/amd): Sommerfeld coefficient 1.78 mJ/(K² mol of atoms) (from the heat capacity).", "Measured on Sn (white, I41/amd): Sommerfeld coefficient 1.75 mJ/(K²·mol of atoms).", "Measured on Sn (phase not stated): Sommerfeld coefficient 1.78 mJ/(K²·mol of atoms) (extrapolated to 0 K).", "Measured on Sn (α): band gap 0.0 eV (300 K, direct).", "Measured on Sn (α): band gap 0.0 eV (0 K, direct).", "Measured on Sn (α, Fd-3m): band gap 0.0 eV (0 K).", "Measured on Sn (I41/amd): cohesive energy 3.13 eV per atom (0 K).", "Measured on Sn (phase not stated): cohesive energy 302 kJ/mol (heat of sublimation at 0 K, vapor pressure).", "Measured on Sn (phase not stated): cohesive energy 301 kJ/mol (atomization enthalpy at 0 K).", "Measured on Sn (white tin (tetragonal), I41/amd): density 7.31 g/cm³.", "Measured on Sn (white tin, I41/amd): density 7.29 g/cm³ (288 K).", "Measured on Sn (gray, Fd-3m): formation enthalpy -0.5 kcal/mol (298 K).", "Measured on Sn (gray, Fd-3m): formation enthalpy -0.0218 eV/atom (298 K, relative to white Sn).", "Measured on Sn (gray, Fd-3m): formation enthalpy -2.1 kJ/mol (298 K, relative to white Sn).", "Measured on Sn (I41/amd): volume 27.05 Å³/atom (diffraction).", "Measured on Sn (I41/amd): volume 27.06 Å³/atom (298 K, diffraction)."], "notes_on_the_results": {"notes": ["DFT took every step of the relaxation. Its relaxation looked for no distortion of lower symmetry, except any that an order of spins or orbitals brings. A separate calculation of its harmonic phonons, in the same method, gave an imaginary mode. That may mean that the crystal would distort at 0 K, but in a metal or a magnet it can also be only an error of that calculation. These values are for the structure as given.", "The crystal's relaxation began in space group Immm with 1 atom in the primitive cell, and ended within 0.03 Å of the higher symmetry of space group Fm-3m.", "Started from a learned potential's guess instead, DFT relaxes the crystal into another form, with space group I4/mmm and 27.22 Å³ per atom, which is 16 meV per atom lower.", "Neighbours in that form: Sn has 10 Sn at 3.31 Å.", "The other values and the later notes are of the crystal, and not of that form.", "Another structure of this formula, a measured one (COD 9008568) in space group Fd-3m, lies 246 meV per atom below the crystal. That structure has a formation energy of 0.000 eV per atom and 35.6 Å³ per atom, and is listed with 2 atoms in its primitive cell. On its own mesh of k-points, that structure's gap is zero in r²SCAN.", "No moments survive from a start with parallel spins."]}, "run_times": {"relaxation_and_ground_state": ["r²SCAN single point, 2 runs (1 atom, 7×7×7 k-mesh, spin-polarised): 3 to 4 s each on 4 vCPUs (Intel Xeon).", "r²SCAN relaxation, 7 runs (1 atom): from 7 s (11×11×11 k-mesh, 4 steps) to 80 s (15×15×15 k-mesh, 11 steps) on 4 vCPUs, summing to 3.8 min.", "r²SCAN single point with band energies (1 atom, 12×12×12 k-mesh, bands at 569 k-points): 3 s on 4 vCPUs (AMD EPYC).", "r²SCAN single point with density of states (1 atom, 17×17×17 k-mesh): 4 s on 4 vCPUs (AMD EPYC).", "r²SCAN+SOC single point with density of states (1 atom, 17×17×17 k-mesh): 25 s on 4 vCPUs (Intel Xeon).", "Together these used 18 vCPU-minutes."]}}